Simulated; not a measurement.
{"pair": "Sr–Ba", "atomic_numbers": [38, 56], "series": ["Short-range repulsion between Sr and another atom", "Short-range repulsion between Ba and another atom"], "about": "The energy of two neutral atoms as they're pushed together, over that of the separate atoms in the same method. It sets how an ion scatters and slows in plasma etching, sputtering and implantation. Each value is that of the lowest electronic state found with the nuclei at rest. A real collision can be too fast to stay in that state, and can eject electrons, and in a solid the neighbours change the last few eV.", "method": "All-electron calculations in PySCF, spin-unrestricted, with scalar relativity (spin-free X2C), Gaussian nuclei, density fitting and no spin–orbit coupling. The basis is Dyall's uncontracted all-electron triple-zeta one, to which we added even-tempered diffuse functions, and d and f functions in its gaps. It has no counterpoise correction. Of the functionals, r²SCAN is the main one, and only ωB97M-V has a term for dispersion.", "search": "At each distance r²SCAN searched the spins and the numbers of filled σ, π, δ and φ orbitals, in the like double-zeta basis, with real orbitals and the symmetry C2v. It moved one electron at a time, tried the neighbouring distances' configurations and orbitals, and tried opposite spins on the two atoms. The other methods ranked up to twelve of its configurations within 2 eV of its lowest, in that basis. Its own lowest few and each of theirs were then run in the triple-zeta basis, where each method gives its lowest. They all start from r²SCAN's orbitals, so they can miss a state that it puts higher or lacks, as where Hartree–Fock would part the two spins further, or slide into another of the same symmetry. No solution's stability was tested, so one may be a saddle point, and too high. For each free atom, up to eight within 2 eV were run in every method. A d-block atom was also run from every high-spin filling of its s and d orbitals, and of their hybrids. Under about 100 eV, Hartree–Fock then made a like search of its own for the pair, and gives the lower of its two results. MP2 and CCSD(T) weren't run on that search's states.", "correlated_methods": "CCSD(T) is unrestricted MP2 in the triple-zeta basis, plus the difference between CCSD(T) and MP2 in the double-zeta one, without its highest empty orbitals. For the pair it's the lowest over the configurations that are lowest in r²SCAN, ωB97M-V or MP2. A run with an amplitude over 0.6 has broken down, and isn't counted, for the pair or for an atom. CCSD(T) also needs the same Hartree–Fock determinant in both bases. So under 100 eV it isn't given where a jump in the difference between their MP2 correlation energies suggests otherwise, as at about 0.2% of points. MP2 and CCSD(T) correlate the outer 20 of the 94 electrons, and are given only at distances where a gap still lies between those and the rest. In MP2 tests of four heavy pairs that freeze shallow shells, that raised the repulsion by up to 4% at 20 to 110 eV, and by up to 16% at a few eV.", "formulas": "ZBL, Kr–C and Molière aren't calculations of this pair. They're the general screened Coulomb formulas that simulators of sputtering and implantation use, with the last two on Firsov's screening length, as in SDTrimSP's manual (Mutzke et al., report IPP 2019-02).", "numerical_checks": "A sample of 89 pairs was searched again, about twice as widely. Atoms with open d shells are the hardest to search, and there is one such atom in 39 of those pairs, and two in 14. Of the sample's 1845 distances, the second search was over 0.05 eV lower at 5 (at worst by 0.08 eV, for Mg–La at 2.2 Å, or 4% of its energy of 2.11 eV), and the first at 4 (at worst by 0.12 eV, for Br–Zr at 2 Å, or 7.1% of its energy of -1.67 eV). At 24 test geometries of 12 pairs, a much finer grid, exact integrals on the same density, and dropping fewer nearly dependent functions each moved r²SCAN's repulsion by at most 0.004 eV, and at most 0.7%.", "lab_check": "This sort of pair hasn't been checked against measurements, which we have only for pairs of noble gases. Pairs of noble gases missed our check against 26 curves of 14 pairs, which were fitted to the scattering of fast beams between 1954 and 1974, and mostly come from one review (Leonas, Sov. Phys. Usp. 15, 266 (1973)). At the middles of those curves, from 0.4 to 78 eV, r²SCAN's closest approach is off by a mean 5.4% (the mark was 5%, the signed mean is +3.7% and the worst 13%), CCSD(T)'s by 5.4% and the ZBL formula's by 9.7%. In its changes between pairs, of a mean 0.61 Å, r²SCAN is off by 21% (the mark was a third), with the right sign in 219 of the 222 over 0.1 Å.", "doubts": ["Some of these results are doubtful; see the notes after them."], "free_atoms_in_r²SCAN": {"Sr": {"spin": 0, "highest_filled_level_eV": -3.58}, "Ba": {"spin": 0, "highest_filled_level_eV": -3.21}}, "energies_eV": [{"distance_Å": 0.35, "r²SCAN": 8212.9, "LDA": 8190.3, "PBE0": 8209.5, "ωB97M-V": 8215.4, "Hartree–Fock": 8234.2, "MP2": 8227.7, "CCSD(T)": 8229.6, "ZBL": 8406.7, "Kr–C": 7855.4, "Molière": 8808.2}, {"distance_Å": 0.4, "r²SCAN": 5620.8, "LDA": 5602.3, "PBE0": 5618.7, "ωB97M-V": 5623.6, "Hartree–Fock": 5640.6, "MP2": 5634.5, "CCSD(T)": 5635.9, "ZBL": 5811.6, "Kr–C": 5400.6, "Molière": 6330.7}, {"distance_Å": 0.45, "r²SCAN": 4019.2, "LDA": 4003.6, "PBE0": 4018.4, "ωB97M-V": 4022.5, "Hartree–Fock": 4039.9, "MP2": 4033.1, "CCSD(T)": 4034.5, "ZBL": 4130.4, "Kr–C": 3811.5, "Molière": 4649.1}, {"distance_Å": 0.5, "r²SCAN": 2983.1, "LDA": 2969.1, "PBE0": 2982.9, "ωB97M-V": 2986.6, "Hartree–Fock": 3005.1, "MP2": 2997.5, "CCSD(T)": 2998.2, "ZBL": 3002.4, "Kr–C": 2749.0, "Molière": 3468.6}, {"distance_Å": 0.6, "r²SCAN": 1732.2, "LDA": 1721.5, "PBE0": 1732.0, "ωB97M-V": 1735.1, "Hartree–Fock": 1750.6, "MP2": 1742.8, "CCSD(T)": 1744.2, "ZBL": 1671.8, "Kr–C": 1506.4, "Molière": 1996.5}, {"distance_Å": 0.7, "r²SCAN": 1021.6, "LDA": 1013.0, "PBE0": 1021.8, "ωB97M-V": 1024.6, "Hartree–Fock": 1037.9, "MP2": 1031.0, "CCSD(T)": 1032.3, "ZBL": 981.2, "Kr–C": 870.4, "Molière": 1185.4}, {"distance_Å": 0.8, "r²SCAN": 623.2, "LDA": 616.5, "PBE0": 623.7, "ωB97M-V": 625.8, "Hartree–Fock": 637.3, "MP2": 630.3, "CCSD(T)": 631.8, "ZBL": 598.8, "Kr–C": 522.7, "Molière": 719.2}, {"distance_Å": 0.9, "r²SCAN": 404.0, "LDA": 398.7, "PBE0": 404.8, "ωB97M-V": 406.6, "Hartree–Fock": 416.6, "MP2": 410.2, "CCSD(T)": 411.5, "ZBL": 376.9, "Kr–C": 322.9, "Molière": 443.4}, {"distance_Å": 1.0, "r²SCAN": 273.8, "LDA": 269.6, "PBE0": 274.7, "ωB97M-V": 276.4, "Hartree–Fock": 285.4, "MP2": 279.8, "CCSD(T)": 281.0, "ZBL": 243.4, "Kr–C": 203.7, "Molière": 276.8}, {"distance_Å": 1.1, "r²SCAN": 190.3, "LDA": 186.7, "PBE0": 191.2, "ωB97M-V": 192.7, "Hartree–Fock": 200.8, "MP2": 195.5, "CCSD(T)": 196.7, "ZBL": 160.7, "Kr–C": 130.5, "Molière": 174.6}, {"distance_Å": 1.2, "r²SCAN": 133.9, "LDA": 130.4, "PBE0": 134.5, "ωB97M-V": 136.0, "Hartree–Fock": 143.2, "MP2": 137.5, "CCSD(T)": 138.8, "ZBL": 108.3, "Kr–C": 84.67, "Molière": 111.0}, {"distance_Å": 1.3, "r²SCAN": 95.15, "LDA": 92.59, "PBE0": 95.84, "ωB97M-V": 97.27, "Hartree–Fock": 102.8, "MP2": 98.71, "CCSD(T)": 99.63, "ZBL": 74.26, "Kr–C": 55.44, "Molière": 71.09}, {"distance_Å": 1.4, "r²SCAN": 67.67, "LDA": 65.66, "PBE0": 68.28, "ωB97M-V": 69.76, "Hartree–Fock": 74.4, "MP2": 70.87, "CCSD(T)": 71.62, "ZBL": 51.78, "Kr–C": 36.57, "Molière": 45.79}, {"distance_Å": 1.5, "r²SCAN": 48.38, "LDA": 46.65, "PBE0": 48.93, "ωB97M-V": 50.14, "Hartree–Fock": 54.5, "MP2": 50.9, "CCSD(T)": 51.56, "ZBL": 36.66, "Kr–C": 24.28, "Molière": 29.65}, {"distance_Å": 1.6, "r²SCAN": 34.92, "LDA": 33.59, "PBE0": 35.5, "ωB97M-V": 36.63, "Hartree–Fock": 40.43, "MP2": 37.26, "CCSD(T)": 37.84, "ZBL": 26.31, "Kr–C": 16.2, "Molière": 19.28}, {"distance_Å": 1.8, "r²SCAN": 18.44, "LDA": 17.37, "PBE0": 18.78, "ωB97M-V": 19.81, "Hartree–Fock": 22.74, "MP2": 20.14, "CCSD(T)": 20.65, "ZBL": 14.04, "Kr–C": 7.301, "Molière": 8.249}, {"distance_Å": 2.0, "r²SCAN": 9.618, "LDA": 8.95, "PBE0": 9.969, "ωB97M-V": 10.87, "Hartree–Fock": 13.05, "MP2": 11.14, "CCSD(T)": 11.47, "ZBL": 7.795, "Kr–C": 3.335, "Molière": 3.573}, {"distance_Å": 2.2, "r²SCAN": 4.977, "LDA": 4.658, "PBE0": 5.385, "ωB97M-V": 6.14, "Hartree–Fock": 7.698, "MP2": 6.574, "CCSD(T)": 6.601, "ZBL": 4.46, "Kr–C": 1.539, "Molière": 1.563}, {"distance_Å": 2.4, "r²SCAN": 2.574, "LDA": 2.512, "PBE0": 3.035, "ωB97M-V": 3.706, "Hartree–Fock": 4.692, "MP2": 4.275, "CCSD(T)": 4.075, "ZBL": 2.611, "Kr–C": 0.716, "Molière": 0.69}, {"distance_Å": 2.6, "r²SCAN": 1.311, "LDA": 1.449, "PBE0": 1.823, "ωB97M-V": 2.474, "Hartree–Fock": 3.003, "MP2": 2.997, "CCSD(T)": 2.748, "ZBL": 1.556, "Kr–C": 0.336, "Molière": 0.306}, {"distance_Å": 2.8, "r²SCAN": 0.613, "LDA": 0.895, "PBE0": 1.154, "ωB97M-V": 1.84, "Hartree–Fock": 2.026, "MP2": 2.286, "CCSD(T)": 2.023, "ZBL": 0.939, "Kr–C": 0.158, "Molière": 0.137}, {"distance_Å": 3.0, "r²SCAN": 0.219, "LDA": 0.599, "PBE0": 0.767, "ωB97M-V": 1.507, "Hartree–Fock": 1.431, "MP2": 1.883, "CCSD(T)": 1.609, "ZBL": 0.573, "Kr–C": 0.075, "Molière": 0.061}, {"distance_Å": 3.25, "r²SCAN": -0.011, "LDA": 0.454, "PBE0": 0.534, "ωB97M-V": 1.211, "Hartree–Fock": 0.962, "MP2": 1.417, "CCSD(T)": 1.225, "ZBL": 0.312, "Kr–C": 0.03, "Molière": 0.023}, {"distance_Å": 3.5, "r²SCAN": -0.045, "LDA": 0.217, "PBE0": 0.324, "ωB97M-V": 0.811, "Hartree–Fock": 0.514, "MP2": 0.796, "CCSD(T)": 0.834, "ZBL": 0.171, "Kr–C": 0.012, "Molière": 0.008}, {"distance_Å": 3.75, "r²SCAN": -0.134, "LDA": 0.046, "PBE0": 0.196, "ωB97M-V": 0.393, "Hartree–Fock": 0.265, "MP2": 0.717, "CCSD(T)": 0.421, "ZBL": 0.095, "Kr–C": 0.005, "Molière": 0.003}], "closest_approach": {"about": "The turning point of a head-on collision with that energy in the centre-of-mass frame, by interpolating each method's energies.", "values": [{"energy_eV": 1, "distance_Å": {"r²SCAN": 2.675, "LDA": 2.751, "PBE0": 2.866, "ωB97M-V": 3.387, "Hartree–Fock": 3.23, "MP2": 3.386, "CCSD(T)": 3.396, "ZBL": 2.775, "Kr–C": 2.312, "Molière": 2.309}, "formulas'_errors_in_%_of_r²SCAN's_distance": {"ZBL": 3.7, "Kr–C": -13.6, "Molière": -13.7}, "of_the_methods_but_Hartree–Fock": {"spread_in_%_of_r²SCAN's_distance": 26.9, "against_ZBL": "they disagree on the sign"}}, {"energy_eV": 3, "distance_Å": {"r²SCAN": 2.354, "LDA": 2.34, "PBE0": 2.404, "ωB97M-V": 2.498, "Hartree–Fock": 2.6, "MP2": 2.599, "CCSD(T)": 2.551, "ZBL": 2.347, "Kr–C": 2.027, "Molière": 2.042}, "formulas'_errors_in_%_of_r²SCAN's_distance": {"ZBL": -0.3, "Kr–C": -13.9, "Molière": -13.2}, "of_the_methods_but_Hartree–Fock": {"spread_in_%_of_r²SCAN's_distance": 11.0, "against_ZBL": "they disagree on the sign"}}, {"energy_eV": 10, "distance_Å": {"r²SCAN": 1.988, "LDA": 1.966, "PBE0": 1.999, "ωB97M-V": 2.028, "Hartree–Fock": 2.099, "MP2": 2.039, "CCSD(T)": 2.048, "ZBL": 1.914, "Kr–C": 1.721, "Molière": 1.754}, "formulas'_errors_in_%_of_r²SCAN's_distance": {"ZBL": -3.7, "Kr–C": -13.5, "Molière": -11.8}, "of_the_methods_but_Hartree–Fock": {"spread_in_%_of_r²SCAN's_distance": 4.1, "against_ZBL": "all stop the atoms farther apart"}}, {"energy_eV": 30, "distance_Å": {"r²SCAN": 1.647, "LDA": 1.634, "PBE0": 1.652, "ωB97M-V": 1.664, "Hartree–Fock": 1.702, "MP2": 1.67, "CCSD(T)": 1.676, "ZBL": 1.56, "Kr–C": 1.448, "Molière": 1.497}, "formulas'_errors_in_%_of_r²SCAN's_distance": {"ZBL": -5.3, "Kr–C": -12.1, "Molière": -9.1}, "of_the_methods_but_Hartree–Fock": {"spread_in_%_of_r²SCAN's_distance": 2.5, "against_ZBL": "all stop the atoms farther apart"}}, {"energy_eV": 100, "distance_Å": {"r²SCAN": 1.285, "LDA": 1.277, "PBE0": 1.287, "ωB97M-V": 1.292, "Hartree–Fock": 1.308, "MP2": 1.296, "CCSD(T)": 1.299, "ZBL": 1.221, "Kr–C": 1.161, "Molière": 1.223}, "formulas'_errors_in_%_of_r²SCAN's_distance": {"ZBL": -5.0, "Kr–C": -9.7, "Molière": -4.8}, "of_the_methods_but_Hartree–Fock": {"spread_in_%_of_r²SCAN's_distance": 1.7, "against_ZBL": "all stop the atoms farther apart"}}, {"energy_eV": 300, "distance_Å": {"r²SCAN": 0.976, "LDA": 0.972, "PBE0": 0.977, "ωB97M-V": 0.978, "Hartree–Fock": 0.986, "MP2": 0.981, "CCSD(T)": 0.982, "ZBL": 0.951, "Kr–C": 0.916, "Molière": 0.983}, "formulas'_errors_in_%_of_r²SCAN's_distance": {"ZBL": -2.5, "Kr–C": -6.2, "Molière": 0.7}, "of_the_methods_but_Hartree–Fock": {"spread_in_%_of_r²SCAN's_distance": 1.1, "against_ZBL": "all stop the atoms farther apart"}}, {"energy_eV": 1000, "distance_Å": {"r²SCAN": 0.704, "LDA": 0.703, "PBE0": 0.704, "ωB97M-V": 0.705, "Hartree–Fock": 0.707, "MP2": 0.706, "CCSD(T)": 0.706, "ZBL": 0.696, "Kr–C": 0.674, "Molière": 0.734}, "formulas'_errors_in_%_of_r²SCAN's_distance": {"ZBL": -1.1, "Kr–C": -4.3, "Molière": 4.2}, "of_the_methods_but_Hartree–Fock": {"spread_in_%_of_r²SCAN's_distance": 0.5, "against_ZBL": "all stop the atoms farther apart"}}, {"energy_eV": 3000, "distance_Å": {"r²SCAN": 0.499, "LDA": 0.4982, "PBE0": 0.499, "ωB97M-V": 0.4992, "Hartree–Fock": 0.5, "MP2": 0.4999, "CCSD(T)": 0.4999, "ZBL": 0.5, "Kr–C": 0.4863, "Molière": 0.526}, "formulas'_errors_in_%_of_r²SCAN's_distance": {"ZBL": 0.2, "Kr–C": -2.5, "Molière": 5.3}, "of_the_methods_but_Hartree–Fock": {"spread_in_%_of_r²SCAN's_distance": 0.3, "against_ZBL": "all stop the atoms closer together"}}]}, "momentum_transfer_cross_section": {"about": "The classical scattering integral of 1 − cos θ over the impact area, at that energy in the centre-of-mass frame, by our own quadrature. A calculated curve counts only where it's positive, so the pair's attraction is left out. The nuclear stopping is the energy that the moving atom loses to one at rest, integrated over the impact area, and so is that area times half its loss in a head-on collision. It's for the elements' mean masses, and leaves out electronic stopping.", "values": [{"energy_eV": 100, "area_Å²": {"r²SCAN": 6.07, "LDA": 5.98, "PBE0": 6.08, "ωB97M-V": 6.12, "Hartree–Fock": 6.32, "CCSD(T)": 6.19, "ZBL": 5.42, "Kr–C": 4.84, "Molière": 5.3}, "formulas'_errors_in_%_of_r²SCAN's_area": {"ZBL": -10.8, "Kr–C": -20.2, "Molière": -12.6}, "nuclear_stopping": {"Sr on Ba": {"energy_in_the_laboratory_eV": 164, "eV_Å²": {"r²SCAN": 473.0, "ZBL": 422.0}}, "Ba on Sr": {"energy_in_the_laboratory_eV": 257, "eV_Å²": {"r²SCAN": 741.0, "ZBL": 661.0}}}}, {"energy_eV": 300, "area_Å²": {"r²SCAN": 3.64, "LDA": 3.6, "PBE0": 3.64, "ωB97M-V": 3.65, "Hartree–Fock": 3.73, "CCSD(T)": 3.69, "ZBL": 3.36, "Kr–C": 3.1, "Molière": 3.52}, "formulas'_errors_in_%_of_r²SCAN's_area": {"ZBL": -7.7, "Kr–C": -14.9, "Molière": -3.3}, "nuclear_stopping": {"Sr on Ba": {"energy_in_the_laboratory_eV": 491, "eV_Å²": {"r²SCAN": 850.0, "ZBL": 785.0}}, "Ba on Sr": {"energy_in_the_laboratory_eV": 770, "eV_Å²": {"r²SCAN": 1330.0, "ZBL": 1230.0}}}}, {"energy_eV": 1000, "area_Å²": {"r²SCAN": 1.91, "LDA": 1.9, "PBE0": 1.91, "ωB97M-V": 1.91, "Hartree–Fock": 1.93, "CCSD(T)": 1.92, "ZBL": 1.86, "Kr–C": 1.74, "Molière": 2.05}, "formulas'_errors_in_%_of_r²SCAN's_area": {"ZBL": -2.6, "Kr–C": -8.8, "Molière": 7.3}, "nuclear_stopping": {"Sr on Ba": {"energy_in_the_laboratory_eV": 1638, "eV_Å²": {"r²SCAN": 1490.0, "ZBL": 1450.0}}, "Ba on Sr": {"energy_in_the_laboratory_eV": 2567, "eV_Å²": {"r²SCAN": 2330.0, "ZBL": 2270.0}}}}, {"energy_eV": 3000, "area_Å²": {"r²SCAN": 1.01, "LDA": 1.01, "PBE0": 1.01, "ωB97M-V": 1.01, "Hartree–Fock": 1.02, "CCSD(T)": 1.02, "ZBL": 0.999, "Kr–C": 0.942, "Molière": 1.12}, "formulas'_errors_in_%_of_r²SCAN's_area": {"ZBL": -1.3, "Kr–C": -6.9, "Molière": 10.2}, "nuclear_stopping": {"Sr on Ba": {"energy_in_the_laboratory_eV": 4914, "eV_Å²": {"r²SCAN": 2370.0, "ZBL": 2340.0}}, "Ba on Sr": {"energy_in_the_laboratory_eV": 7702, "eV_Å²": {"r²SCAN": 3710.0, "ZBL": 3660.0}}}}]}, "electronic_states": {"about": "In r²SCAN. The screening is the energy as a share of the bare nuclei's repulsion. The spin is the excess of electrons with one spin over those with the other, or 2S. Where S² is well over S(S + 1), the determinant mixes several spin states, and its spin needn't be the true ground state's. Other methods' spins are given where their lowest configuration's differs. A dipole is positive if the second atom's end is. The next configuration's energy is over the lowest's, and is given only where one that was run lies within 1 eV. It has to differ in its numbers of σ, π, δ or φ electrons, or of doubly filled orbitals.", "values": [{"distance_Å": 0.35, "screening": 0.0938, "electrons": "35 σ, 39 π, 16 δ, 4 φ", "spin": 2, "S²": 2.01, "highest_filled_level_eV": -3.9, "dipole_D": -2.7, "next_configuration_eV": 0.33, "starts_tried": 13}, {"distance_Å": 0.4, "screening": 0.0734, "electrons": "36 σ, 38 π, 16 δ, 4 φ", "spin": 2, "S²": 2.01, "highest_filled_level_eV": -4.33, "dipole_D": -1.14, "starts_tried": 13}, {"distance_Å": 0.45, "screening": 0.059, "electrons": "36 σ, 38 π, 16 δ, 4 φ", "spin": 2, "S²": 2.01, "highest_filled_level_eV": -4.2, "dipole_D": -1.93, "starts_tried": 15}, {"distance_Å": 0.5, "screening": 0.0487, "electrons": "36 σ, 38 π, 16 δ, 4 φ", "spin": 2, "S²": 2.01, "highest_filled_level_eV": -4.73, "dipole_D": -1.86, "starts_tried": 23}, {"distance_Å": 0.6, "screening": 0.0339, "electrons": "36 σ, 40 π, 18 δ", "spin": 0, "S²": 1.08, "highest_filled_level_eV": -3.89, "dipole_D": -1.68, "spin_in_other_methods": {"LDA": 2, "PBE0": 2, "ωB97M-V": 2, "Hartree–Fock": 2, "MP2": 2, "CCSD(T)": 2}, "next_configuration_eV": 0.59, "starts_tried": 21}, {"distance_Å": 0.7, "screening": 0.0233, "electrons": "37 σ, 40 π, 17 δ", "spin": 2, "S²": 2.01, "highest_filled_level_eV": -2.73, "dipole_D": 0.07, "spin_in_other_methods": {"LDA": 0, "ωB97M-V": 0, "MP2": 0, "CCSD(T)": 0}, "next_configuration_eV": 0.48, "starts_tried": 21}, {"distance_Å": 0.8, "screening": 0.0163, "electrons": "38 σ, 40 π, 16 δ", "spin": 0, "S²": 0.0, "highest_filled_level_eV": -3.09, "dipole_D": 0.93, "starts_tried": 15}, {"distance_Å": 0.9, "screening": 0.0119, "electrons": "38 σ, 40 π, 16 δ", "spin": 0, "S²": 0.0, "highest_filled_level_eV": -3.05, "dipole_D": 1.62, "next_configuration_eV": 0.12, "starts_tried": 16}, {"distance_Å": 1.0, "screening": 0.00893, "electrons": "37 σ, 41 π, 16 δ", "spin": 2, "S²": 2.01, "highest_filled_level_eV": -3.02, "dipole_D": 2.53, "next_configuration_eV": 0.45, "starts_tried": 16}, {"distance_Å": 1.1, "screening": 0.00683, "electrons": "37 σ, 41 π, 16 δ", "spin": 2, "S²": 2.01, "highest_filled_level_eV": -3.14, "dipole_D": 2.74, "next_configuration_eV": 0.45, "starts_tried": 18}, {"distance_Å": 1.2, "screening": 0.00524, "electrons": "38 σ, 40 π, 16 δ", "spin": 0, "S²": 0.0, "highest_filled_level_eV": -3.28, "dipole_D": 1.51, "spin_in_other_methods": {"Hartree–Fock": 4}, "next_configuration_eV": 0.22, "starts_tried": 22}, {"distance_Å": 1.3, "screening": 0.00404, "electrons": "39 σ, 40 π, 15 δ", "spin": 2, "S²": 2.01, "highest_filled_level_eV": -3.09, "dipole_D": -0.19, "spin_in_other_methods": {"PBE0": 4, "ωB97M-V": 4, "Hartree–Fock": 4}, "next_configuration_eV": 0.01, "starts_tried": 29}, {"distance_Å": 1.4, "screening": 0.00309, "electrons": "39 σ, 41 π, 14 δ", "spin": 4, "S²": 6.01, "highest_filled_level_eV": -2.96, "dipole_D": 0.09, "spin_in_other_methods": {"LDA": 2, "ωB97M-V": 2}, "next_configuration_eV": 0.16, "starts_tried": 29}, {"distance_Å": 1.5, "screening": 0.00237, "electrons": "40 σ, 40 π, 14 δ", "spin": 0, "S²": 1.0, "highest_filled_level_eV": -2.92, "dipole_D": -0.19, "spin_in_other_methods": {"LDA": 2, "PBE0": 2, "ωB97M-V": 2, "Hartree–Fock": 4, "MP2": 2, "CCSD(T)": 2}, "next_configuration_eV": 0.22, "starts_tried": 22}, {"distance_Å": 1.6, "screening": 0.00182, "electrons": "40 σ, 40 π, 14 δ", "spin": 0, "S²": 1.0, "highest_filled_level_eV": -2.45, "dipole_D": 0.18, "spin_in_other_methods": {"LDA": 2, "PBE0": 2, "ωB97M-V": 2, "Hartree–Fock": 2, "MP2": 2, "CCSD(T)": 2}, "next_configuration_eV": 0.07, "starts_tried": 20}, {"distance_Å": 1.8, "screening": 0.00108, "electrons": "40 σ, 41 π, 13 δ", "spin": 2, "S²": 2.1, "highest_filled_level_eV": -2.39, "dipole_D": 0.09, "next_configuration_eV": 0.02, "starts_tried": 19}, {"distance_Å": 2.0, "screening": 0.000628, "electrons": "40 σ, 42 π, 12 δ", "spin": 2, "S²": 2.01, "highest_filled_level_eV": -2.45, "dipole_D": -0.32, "next_configuration_eV": 0.34, "starts_tried": 18}, {"distance_Å": 2.2, "screening": 0.000357, "electrons": "40 σ, 42 π, 12 δ", "spin": 2, "S²": 2.02, "highest_filled_level_eV": -2.54, "dipole_D": 0.31, "next_configuration_eV": 0.64, "starts_tried": 17}, {"distance_Å": 2.4, "screening": 0.000202, "electrons": "40 σ, 42 π, 12 δ", "spin": 2, "S²": 2.08, "highest_filled_level_eV": -2.76, "dipole_D": 1.72, "next_configuration_eV": 0.67, "starts_tried": 15}, {"distance_Å": 2.6, "screening": 0.000111, "electrons": "40 σ, 42 π, 12 δ", "spin": 2, "S²": 2.21, "highest_filled_level_eV": -2.8, "dipole_D": 3.13, "next_configuration_eV": 0.51, "starts_tried": 16}, {"distance_Å": 2.8, "screening": 5.6e-05, "electrons": "40 σ, 42 π, 12 δ", "spin": 2, "S²": 2.31, "highest_filled_level_eV": -2.82, "dipole_D": 3.91, "next_configuration_eV": 0.45, "starts_tried": 15}, {"distance_Å": 3.0, "screening": 2.14e-05, "electrons": "40 σ, 42 π, 12 δ", "spin": 2, "S²": 2.36, "highest_filled_level_eV": -2.7, "dipole_D": 4.39, "next_configuration_eV": 0.43, "starts_tried": 18}, {"distance_Å": 3.25, "screening": -1.2e-06, "electrons": "40 σ, 42 π, 12 δ", "spin": 2, "S²": 2.4, "highest_filled_level_eV": -2.47, "dipole_D": 4.82, "spin_in_other_methods": {"Hartree–Fock": 0, "MP2": 0, "CCSD(T)": 0}, "next_configuration_eV": 0.29, "starts_tried": 20}, {"distance_Å": 3.5, "screening": -5.1e-06, "electrons": "40 σ, 42 π, 12 δ", "spin": 2, "S²": 2.43, "highest_filled_level_eV": -2.28, "dipole_D": 5.13, "spin_in_other_methods": {"PBE0": 0, "ωB97M-V": 0, "Hartree–Fock": 0, "MP2": 0, "CCSD(T)": 0}, "next_configuration_eV": 0.03, "starts_tried": 19}, {"distance_Å": 3.75, "screening": -1.64e-05, "electrons": "41 σ, 41 π, 12 δ", "spin": 0, "S²": 1.21, "highest_filled_level_eV": -2.65, "dipole_D": 0.54, "next_configuration_eV": 0.28, "starts_tried": 17}]}, "convergence_with_the_basis": [{"distance_Å": 0.5, "r²SCAN_eV": {"double_zeta": 3025.5, "triple_zeta": 2983.1, "quadruple_zeta": 2968.3}, "triple_over_quadruple_in_%": 0.5}, {"distance_Å": 1.0, "r²SCAN_eV": {"double_zeta": 278.3, "triple_zeta": 273.8, "quadruple_zeta": 272.0}, "triple_over_quadruple_in_%": 0.6}, {"distance_Å": 1.6, "r²SCAN_eV": {"double_zeta": 35.54, "triple_zeta": 34.92, "quadruple_zeta": 34.52}, "triple_over_quadruple_in_%": 1.1}, {"distance_Å": 2.4, "r²SCAN_eV": {"double_zeta": 2.765, "triple_zeta": 2.574, "quadruple_zeta": 2.506}, "triple_over_quadruple_in_%": 2.7}], "against_VASP": {"about": "How close VASP's PAW files can come. These are other runs than those above: r²SCAN without spin and with Fermi smearing of 0.3 eV, for the pair and its atoms, so that both codes treat spin and occupations alike. The values are free energies. VASP had its PBE-made files, a cubic box of 11 Å and the stated cutoff. Its error is against PySCF with all electrons, and includes those of its frozen cores, its overlapping spheres, its cutoff and its box, and that of PySCF's basis. The box's reached 3.5% in tests with Cs, at 3 eV. VASP's error is given as a percentage only where the all-electron repulsion is over 3 eV. A null is a run that didn't converge or finish, as VASP's may not where its spheres overlap far.", "values": [{"distance_Å": 1.0, "all_electrons_eV": 273.7, "VASP_eV": {"Sr_sv and Ba_sv at 400 eV": 104.8, "Sr_sv_GW and Ba_sv_GW at 900 eV": 266.3}, "error_in_%": {"Sr_sv and Ba_sv at 400 eV": -61.7, "Sr_sv_GW and Ba_sv_GW at 900 eV": -2.7}}, {"distance_Å": 1.1, "all_electrons_eV": 190.3, "VASP_eV": {"Sr_sv and Ba_sv at 400 eV": 110.3, "Sr_sv_GW and Ba_sv_GW at 900 eV": 188.7}, "error_in_%": {"Sr_sv and Ba_sv at 400 eV": -42.1, "Sr_sv_GW and Ba_sv_GW at 900 eV": -0.9}}, {"distance_Å": 1.2, "all_electrons_eV": 133.8, "VASP_eV": {"Sr_sv and Ba_sv at 400 eV": 106.2, "Sr_sv_GW and Ba_sv_GW at 900 eV": 134.3}, "error_in_%": {"Sr_sv and Ba_sv at 400 eV": -20.6, "Sr_sv_GW and Ba_sv_GW at 900 eV": 0.4}}, {"distance_Å": 1.3, "all_electrons_eV": 94.98, "VASP_eV": {"Sr_sv and Ba_sv at 400 eV": 95.97, "Sr_sv_GW and Ba_sv_GW at 900 eV": 96.47}, "error_in_%": {"Sr_sv and Ba_sv at 400 eV": 1.0, "Sr_sv_GW and Ba_sv_GW at 900 eV": 1.6}}, {"distance_Å": 1.4, "all_electrons_eV": 67.87, "VASP_eV": {"Sr_sv and Ba_sv at 400 eV": 75.61, "Sr_sv_GW and Ba_sv_GW at 900 eV": 69.3}, "error_in_%": {"Sr_sv and Ba_sv at 400 eV": 11.4, "Sr_sv_GW and Ba_sv_GW at 900 eV": 2.1}}, {"distance_Å": 1.5, "all_electrons_eV": 48.44, "VASP_eV": {"Sr_sv and Ba_sv at 400 eV": 55.87, "Sr_sv_GW and Ba_sv_GW at 900 eV": 49.49}, "error_in_%": {"Sr_sv and Ba_sv at 400 eV": 15.4, "Sr_sv_GW and Ba_sv_GW at 900 eV": 2.2}}, {"distance_Å": 1.6, "all_electrons_eV": 34.78, "VASP_eV": {"Sr_sv and Ba_sv at 400 eV": 40.53, "Sr_sv_GW and Ba_sv_GW at 900 eV": 35.41}, "error_in_%": {"Sr_sv and Ba_sv at 400 eV": 16.5, "Sr_sv_GW and Ba_sv_GW at 900 eV": 1.8}}, {"distance_Å": 1.8, "all_electrons_eV": 18.24, "VASP_eV": {"Sr_sv and Ba_sv at 400 eV": 20.94, "Sr_sv_GW and Ba_sv_GW at 900 eV": 18.34}, "error_in_%": {"Sr_sv and Ba_sv at 400 eV": 14.8, "Sr_sv_GW and Ba_sv_GW at 900 eV": 0.6}}, {"distance_Å": 2.0, "all_electrons_eV": 9.665, "VASP_eV": {"Sr_sv and Ba_sv at 400 eV": 10.83, "Sr_sv_GW and Ba_sv_GW at 900 eV": 9.641}, "error_in_%": {"Sr_sv and Ba_sv at 400 eV": 12.1, "Sr_sv_GW and Ba_sv_GW at 900 eV": -0.2}}, {"distance_Å": 2.2, "all_electrons_eV": 5.145, "VASP_eV": {"Sr_sv and Ba_sv at 400 eV": 5.646, "Sr_sv_GW and Ba_sv_GW at 900 eV": 5.113}, "error_in_%": {"Sr_sv and Ba_sv at 400 eV": 9.7, "Sr_sv_GW and Ba_sv_GW at 900 eV": -0.6}}, {"distance_Å": 2.4, "all_electrons_eV": 2.781, "VASP_eV": {"Sr_sv and Ba_sv at 400 eV": 2.983, "Sr_sv_GW and Ba_sv_GW at 900 eV": 2.744}}]}, "notes_on_the_results": {"doubts": ["At 2.4, 2.6, 2.8, 3, 3.75 Å a coupled-cluster amplitude is over 0.25, so one determinant describes the pair poorly, and MP2 and CCSD(T) are less sure there."]}, "run_times": ["a free atom's levels in PySCF, in r²SCAN and then Hartree–Fock, to choose its frozen core, 2 runs (1 atoms): 3 to 6 s each on 16 vCPUs (AMD EPYC).", "all-electron runs of a free atom in PySCF: a search of its configurations in r²SCAN, and then LDA, PBE0, ωB97M-V, Hartree–Fock, MP2 and CCSD(T), 2 runs (1 atoms): 34 to 113 s each on 16 vCPUs (AMD EPYC).", "all-electron runs of the pair at each distance in PySCF: a search of its configurations in r²SCAN, and then LDA, PBE0, ωB97M-V, Hartree–Fock, MP2 and CCSD(T) (2 atoms): 11,507 s on 32 vCPUs (Intel Xeon).", "a search of the pair's configurations, in all-electron Hartree–Fock in PySCF (2 atoms): 6,878 s on 16 vCPUs (AMD EPYC).", "all-electron r²SCAN single points without spin in PySCF, of the pair and its atoms (2 atoms): 187 s on 16 vCPUs (AMD EPYC)."]}